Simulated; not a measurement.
{"formula": "V7Al45", "space_group": "C2/m", "property": "vacancy", "of": {"defect": "V vacancy", "site": ["V", "8j", 0.0856, 0.3308, 0.4185], "charge": 0}, "method": {"name": "r²SCAN supercell, relaxed in a fixed cell", "program": "dft", "known_error": "In 25 pure metals the vacancy's energy was 0.3 eV from the measured one on average and up to 1.1 eV off; no alloy or metallic compound was checked, and of magnetic compounds only two oxides, whose O vacancies were 0.3 and 0.9 eV too high."}, "notes": ["It is in a supercell of 104 atoms that repeats every 11.0 Å.", "In the compound the chemical potential of V is at most its element's, and wherever it is lower, the vacancy costs less by as much.", "An element's sites are numbered in the order in which the structure lists them."], "caution": "Some of these results are doubtful; see the notes after them.", "structure": {"cell": {"a": 20.717, "b": 7.551, "c": 11.014, "beta": 107.02}, "sites": [["V", "2a", 0, 0, 0], ["V", "4i", 0.2511, 0, 0.2402], ["V", "8j", 0.0856, 0.3308, 0.4185], ["Al", "2d", 0, 0.5, 0.5], ["Al", "4i", 0.0823, 0, 0.4417], ["Al", "4i", 0.0894, 0, 0.8474], ["Al", "4i", 0.1288, 0, 0.1135], ["Al", "4i", 0.2246, 0, 0.9935], ["Al", "4i", 0.2925, 0, 0.5099], ["Al", "4i", 0.375, 0, 0.3627], ["Al", "4i", 0.385, 0, 0.7732], ["Al", "4i", 0.4787, 0, 0.2434], ["Al", "8j", 0.0361, 0.1865, 0.2054], ["Al", "8j", 0.0451, 0.1944, 0.623], ["Al", "8j", 0.0686, 0.3162, 0.9896], ["Al", "8j", 0.1646, 0.3064, 0.8548], ["Al", "8j", 0.1801, 0.1853, 0.3507], ["Al", "8j", 0.19, 0.1867, 0.6195], ["Al", "8j", 0.2056, 0.3135, 0.1321]], "relaxed_in": "r²SCAN", "starting_structure": "a calculated one from the Materials Project"}, "values": {"formation_energy_with_its_atom_put_in_its_element_eV": 1.85, "the_same_with_no_atom_moved_eV": 2.16, "element_as": "bcc V (space group Im-3m)", "change_of_net_moment_muB": null}, "ground_state": {"method": "r²SCAN", "program": "dft", "energy_above_hull_meV_per_atom": 17, "magnetic_order": "none"}, "notes_on_the_results": {"notes": ["Of the sites that DFT relaxed, the cheapest is V3.", "Relaxing moves the nearest atoms: 11 Al by between 0.13 Å inwards and 0.11 Å outwards; 1 V by 0.03 Å outwards.", "A learned potential (PET-OMat) gave DFT its first guesses, and found no other low minimum by pushing the atoms around this vacancy. Also relaxed: V2, 0.03 eV higher (its largest move is Al's 0.15 Å); V1, 1.08 eV higher (its largest move is Al's 0.08 Å). Part of that comparison is only on the relaxation's coarser k-points.", "It came out with a moment of 1.3 μB, which isn't settled, since r²SCAN gives false moments to some non-magnetic metals."]}, "run_times": {"this_property": ["The learned potential PET-OMat, relaxations of a supercell with a vacancy (103 atoms, 3 defect positions): 59 s on 16 vCPUs (AMD EPYC).", "r²SCAN relaxation in a fixed cell, 5 runs (12 k-points): from 34 s (103 atoms, 4 steps) to 3.5 min (103 atoms, spin-polarised, 6 steps) on 16 vCPUs (AMD EPYC), summing to 6.8 min.", "r²SCAN single point, 12 runs: from 15 s (52 atoms, 24 k-points) to 4.4 min (103 atoms, 120 k-points) on 16 vCPUs (AMD EPYC), summing to 19 min.", "r²SCAN single point (103 atoms, 120 k-points, spin-polarised): 12 min on 32 vCPUs (AMD EPYC).", "Together these used 14 vCPU-hours.", "Its runs, timed or not, include those on the perfect crystal, but not any shared ones behind its element's energy."]}}